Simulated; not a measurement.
{"material": "amorphous Zr₃₅La₁₃Te₅₂ oxide", "family": "optical oxide films and glasses", "design": {"base": "Te", "second": "Zr", "second_percent": 35, "third": "La", "third_percent": 13, "fourth": null, "fourth_percent": 0}, "nominal_atomic_percent": {"La": 4.43, "O": 65.93, "Te": 17.72, "Zr": 11.93}, "method": "The learned potential PET-MAD-S 1.6 cooled 6 melts of about 100 atoms (starting temperature 3100 to 4100 K) at 69 to 91 K/ps, with its pressure corrected to DFT's, to 45% of their starting temperature, and then to 300 K in a few ps. r²SCAN+rVV10 then relaxed each glass's atoms and volume at 0 K. Springs kept the hot anions from pairing. So fast a quench leaves more disorder than a real glass has, and the composition may really crystallise or unmix. VASP then calculated the cells in r²SCAN+rVV10 at one k-point, without spin. A cell counts as relaxed if no force is over 0.15 eV/Å. A learned potential proposes how the ions follow a strain or a field, and directions in which it slides are pinned. That can leave one cell's modulus a fifth too high. The moduli are Voigt's averages, an upper bound. Neighbours are counted within 1.32 times the cation's usual distance to its three nearest anions, and their means are over the cations. The mean bond length averages each kind of bond's median. The formation energy is from the elements' crystals and molecules, whose runs had their own cutoff and k-meshes, with no correction. The electrons' responses are plain r²SCAN's. The spectrum is of independent electrons on a finer mesh, with the empty bands raised by HSE06's shift. Tauc's line is fitted where α is 30,000 to 200,000 per cm, and no gap is given where it ends well below the cells' lowest transitions. The index is at 633 nm, from ε∞ in a finite field, with that spectrum's dispersion.", "check_against_measurements": {"summary": "Against measurements on dense films and bulk glasses of oxides and oxynitrides, this method's mean error, and its root-mean-square error in a change, were: density 1% low and 5% (45 cases); Young's modulus 18% low and 21% (29 cases); index 1% high and 3% (34 cases); dielectric constant κ 3% low and 37% (76 cases); Tauc gap 13% low and 23% (31 cases, and 1 with no value). Over amorphous materials of all sorts, they were 1% high and 2% for 50 bond lengths, and 1% high and 13% for 53 coordination numbers. No formation energy or thermal conductivity was compared.", "properties": {"density": {"bar": "met", "least_change_taken_as_resolved": "12%"}, "Young's modulus": {"bar": "missed, with an error in a change of 21% (23% among films), against a bar of 11% and 64% for predicting no change", "least_change_taken_as_resolved": "26%"}, "refractive index": {"bar": "missed, with an error in a change of 4.1% among films, against a bar of 3.5% and 19% for predicting no change", "least_change_taken_as_resolved": "7%"}, "dielectric constant κ": {"bar": "missed, with an error in a change of 37% (45% among films), against a bar of 15% and 90% for predicting no change", "least_change_taken_as_resolved": "57%"}, "Tauc gap": {"bar": "missed, with an error in a change of 23%, against a bar of 9% and 39% for predicting no change", "least_change_taken_as_resolved": "26%"}, "mean bond length": {"bar": "missed, with an error in a change of 2.7% among films, against a bar of 2% and 22% for predicting no change", "least_change_taken_as_resolved": "4%"}, "mean coordination number": {"bar": "missed, with an error in a change of 13% (15% among films), against a bar of 10% and 69% for predicting no change", "least_change_taken_as_resolved": "17%"}}}, "known_limit": "In the comparison with measurements, five of nine films with much La or Zr had a calculated κ of 1.6 to 1.8 times the measured one, though two of LaLuO₃ had a third too little. So a rise in κ that comes from adding either may not be real.", "density_g_per_cm3": {"mean": 5.469, "standard_error": 0.067, "cells": 6}, "youngs_modulus_gpa": {"mean": 60.938, "standard_error": 4.922, "cells": 6}, "refractive_index": {"mean": 2.129, "standard_error": 0.026, "cells": 4}, "static_dielectric_constant": {"mean": 18.476, "standard_error": 1.027, "cells": 4}, "tauc_gap_ev": {"mean": 3.825, "standard_error": 0.207, "cells": 4}, "mean_coordination": {"mean": 5.234, "standard_error": 0.067, "cells": 6}, "mean_bond_length_angstrom": {"mean": 2.126, "standard_error": 0.01, "cells": 6}, "formation_energy_ev_per_atom": {"mean": -2.328, "standard_error": 0.024, "cells": 6}, "reuss_lower_bound_on_youngs_modulus_gpa": 52.982, "neighbours": {"La": {"O": {"number": 7.615, "median_distance_angstrom": 2.506}}, "O": {"La": {"number": 0.499, "median_distance_angstrom": 2.506}, "Te": {"number": 0.997, "median_distance_angstrom": 1.919}, "Zr": {"number": 1.207, "median_distance_angstrom": 2.139}}, "Te": {"O": {"number": 3.701, "median_distance_angstrom": 1.919}}, "Zr": {"O": {"number": 6.653, "median_distance_angstrom": 2.139}}}, "spectrum": {"note": "Near and below the gap it includes the defect states that so fast a quench leaves.", "photon_energy_ev": [2.8, 3.3, 3.8, 4.3, 4.8, 5.3, 5.8, 6.3, 6.8], "epsilon_2": [0.093, 0.073, 0.14, 0.341, 1.075, 2.219, 3.358, 4.309, 5.25]}, "notes_on_the_results": {"remarks": ["HSE06's highest filled and lowest empty levels at Γ, which may be a defect's, lie 2.28, 3.81, 3.91, 3.97 eV apart in the cells. It puts the six levels on each side of the gap 0.90 eV further apart, on average, than r²SCAN does.", "Tauc's line is fitted to the cells' mean r²SCAN spectrum of independent electrons, raised by that much, where α is 30,000 to 200,000 cm⁻¹. α first reaches 10,000 cm⁻¹ at 3.80 eV and 100,000 cm⁻¹ at 4.80 eV.", "The cells' own indices are 2.181, 2.130, 2.144, 2.058, and those cells' mean density is 5.521 g/cm³."]}, "run_times": ["melt and quench on the learned potential PET-MAD-S 1.6 (with VASP's single points, to correct its pressure), 6 runs (100 to 102 atoms): 8,933 to 12,044 s each on 4 vCPUs (AMD EPYC).", "r²SCAN+rVV10 relaxation in VASP, 6 runs (100 to 102 atoms): 805 to 3,551 s each on 16 vCPUs (AMD EPYC, Intel Xeon).", "r²SCAN response to a field in VASP, 4 runs (100 to 102 atoms): 2,483 to 4,905 s each on 16 vCPUs (AMD EPYC).", "r²SCAN+rVV10 force constants in VASP, 4 runs (100 to 102 atoms): 593 to 1,032 s each on 16 vCPUs (AMD EPYC, Intel Xeon).", "r²SCAN+rVV10 elastic constants in VASP, 6 runs (100 to 102 atoms): 887 to 2,652 s each on 16 vCPUs (AMD EPYC, Intel Xeon).", "HSE06 levels in VASP, 4 runs (100 to 102 atoms): 244 to 577 s each on 16 vCPUs (AMD EPYC, Intel Xeon).", "r²SCAN optical spectrum in VASP, 4 runs (100 to 102 atoms): 713 to 2,028 s each on 16 vCPUs (AMD EPYC, Intel Xeon)."]}